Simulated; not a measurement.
{"formula": "K3Ac2BiO6", "space_group": "C2/m", "property": "Bader charges", "method": {"name": "r²SCAN, with Bader's analysis of the density", "program": "our DFT code", "known_error": "In our tests on over 100 crystals, our DFT code's and VASP's mean charges of an element differed by 0.01 e in the median, and by about 0.3 e at most, in perchlorates, where our DFT code's match a calculation with all the electrons."}, "notes": ["A Bader charge is not an oxidation state: in a salt it's usually smaller, and in an alloy it also counts how the atoms share the space.", "Our own script averages the atoms' charges, and gives any maximum of the density on a bond between two like atoms of a non-metal or metalloid to those atoms.", "The values leave out spin–orbit coupling.", "The remaining notes are on the crystal's structure and ground state.", "With spin–orbit coupling a gap in r²SCAN is usually too narrow, so it needn't be nearer the real one than the gap without."], "values": {"mean_charges_e": {"K": 0.81, "Bi": 1.74, "Ac": 2.17, "O": -1.42}, "mean_basin_volumes_Å3": {"K": 20.1, "Bi": 19.7, "Ac": 22.5, "O": 17.5}}, "structure": {"cell": {"a": 6.506, "b": 11.276, "c": 6.623, "beta": 108.91}, "sites": [["K", "2a", 0, 0, 0], ["K", "4g", 0, 0.3417, 0], ["Bi", "2d", 0, 0.5, 0.5], ["Ac", "4h", 0, 0.1672, 0.5], ["O", "4i", 0.241, 0, 0.6991], ["O", "8j", 0.2284, 0.338, 0.7004]], "relaxed_in": "r²SCAN", "starting_structure": "a calculated one from the Alexandria database"}, "ground_state": {"method": "r²SCAN", "program": "our DFT code", "energy_above_hull_meV_per_atom": 63, "magnetic_order": "none"}, "notes_on_the_results": {"notes": ["The remaining notes are on the crystal's structure and ground state.", "Without spin–orbit coupling, a wide gap in r²SCAN of an oxide of Bi is typically within about 10% of the measured edge of absorption."]}, "run_times": {"this_property": ["Our DFT code, r²SCAN single point with Bader charges (12 atoms, 192 k-points): 62 s on 4 vCPUs (Intel Xeon)."]}}